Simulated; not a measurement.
{"fragment": "SiClI3", "formula": "SiClI3", "face": "TaSi₂(10-12)", "about": "Part of a network of reactions for the thermal atomic layer deposition of TaSi2 on itself. The slab was cut from the crystal at rev-vdW-DF2's lattice (a = 4.800, c = 6.586 Å), and is 7.6 Å thick, with its lowest 52% of atoms held and Si outermost. In rev-vdW-DF2 it had the lowest surface energy of 24 endings of 6 low-index faces that aren't polar, each in its smallest cell, at chemical potentials midway between those of the film's equilibria with its two neighbouring solids. In rev-vdW-DF2's tests of this slab with Cl, CO and an adatom, a finer k-mesh than the energies' moved an energy of adsorption by up to 0.009 eV (0.6%), a wider cell (where the site was the same) by 0.01 eV (0.7%), and more held layers by 0.06 eV (3.8%), where the percentages are of those energies' mean size.", "method": "Plane-wave PAW DFT. rev-vdW-DF2 made the structures and vibrations, from starts that learned potentials proposed, and r²SCAN+rVV10, optB88-vdW and RPBE are single points on those structures. optB88-vdW is close kin to rev-vdW-DF2, so their agreement shows little, and RPBE has no dispersion, so it binds large fragments too weakly. A star marks what is adsorbed. Each fragment is alone in its cell on a clean face, where a film that grows is crowded and rough. Energies are electronic, with no zero-point energy unless they say so. The slab is Ta27Si60, with its lowest 45 atoms held, in a cell of 1.53 nm² by 27.5 Å, with a dipole correction. Its k-mesh is 2×2 shifted for structures and 3×3 shifted for energies, which are extrapolated from a Gaussian smearing of 0.2 eV. Each energy had a search for lower electronic states. rev-vdW-DF2's also tested for a magnet, and the other methods have spin only where it found one. Free molecules and solids were relaxed in rev-vdW-DF2 too, in cells and meshes of their own, and each method has one cutoff for them and the slab. Atoms count as bonded within 1.22 times the sum of their covalent radii plus 0.1 Å, and hollows of different stacking aren't told apart. Wavenumbers are with the slab held still, so by the reduced mass the stretch of a bond to one of its atoms is too low, by up to about half where that atom is much the lighter.", "search": "The learned potential PET-MAD relaxed 112 starts, which were made by bringing the free molecule down onto the face, so a form that lies behind a barrier isn't among them. It then tried 96 changes to the lowest. Another learned potential relaxed 144 more starts. DFT relaxed 5 of the proposed structures.", "known_errors": ["Against 9 binding energies of H, O and small molecules on Ru, Rh and Ir, derived from measurements, the mean absolute error was 0.33 eV (29% of the mean size) in rev-vdW-DF2, 0.49 (43%) in r²SCAN+rVV10, 0.33 (29%) in optB88-vdW and 0.29 (25%) in RPBE. In rev-vdW-DF2, all of them were too strong. RPBE's error is mostly that of NH₃ and two alkanes, which it binds too weakly or not at all. In rev-vdW-DF2, 7 differences between them of over 0.2 eV (0.61 on average) were 25% off, and 100% had the right sign. So rev-vdW-DF2 missed our pass mark (0.2 eV and 25%, with differences under 50% off and 85% right in sign). Trends between faces are barely tested. No measured case had a halogen, a precursor or a large ligand, or was on Mo or a compound.", "A random 75 early fragments were searched again, about three times as hard and from another seed. In rev-vdW-DF2 that found a state over 0.1 eV lower (3% of a mean formation energy) in 6 of them, by at most 0.8 eV. The larger ones among them had had about 50 to 65 starts on PET-MAD, where later ones have 112."], "adsorption_energy_eV": {"reaction": "SiClI3(g) → SiClI3*", "rev-vdW-DF2": -0.73, "r²SCAN+rVV10": -0.7, "optB88-vdW": -0.79, "RPBE": 0.44, "range": "1.23 eV, 185% of their mean size (0.09 eV without RPBE)", "signs": "differ, but only by RPBE's"}, "formation_energy_eV": {"reaction": "HCl(g) + SiH4(g) + 3 HI(g) → SiClI3* + 4 H2(g)", "rev-vdW-DF2": -3.48, "r²SCAN+rVV10": -3.55, "optB88-vdW": -3.62, "RPBE": -1.96, "range": "1.66 eV, 53% of their mean size (0.14 eV without RPBE)", "signs": "agree"}, "desorption": {"about": "Whole, by detailed balance with an ideal gas, assuming that every collision sticks with no barrier, on 15 sites a nm². It may react sooner. The adsorbate's atoms vibrate harmonically on a rigid slab, with imaginary modes and those under 50 cm⁻¹ raised to that, which understates the entropy of what is loosely bound.", "°C": [200, 300, 400], "rev-vdW-DF2_zero_point_change_on_adsorbing_eV": 0.01, "free_energy_of_adsorption_at_10_Pa_eV": {"rev-vdW-DF2": [0.62, 0.89, 1.15], "r²SCAN+rVV10": [0.65, 0.92, 1.18], "optB88-vdW": [0.56, 0.83, 1.09]}, "log10_rate_constant_per_s": {"rev-vdW-DF2": [10.2, 11.3, 12.1], "r²SCAN+rVV10": [10.5, 11.6, 12.4], "optB88-vdW": [9.6, 10.8, 11.7], "range": [0.9, 0.8, 0.7]}, "unbound_at_this_structure_or_too_weakly_bound_for_a_rate_in": ["RPBE"]}, "in_rev-vdW-DF2": {"bonded": "I to 1 Si and 1 Ta", "bonds_to_the_slab_Å": {"I5–Ta(s)": [3.05], "I5–Si(s)": [3.11]}, "own_bonds_Å": {"Cl1–Si2": 2.06, "Si2–I3": 2.47, "Si2–I4": 2.46, "Si2–I5": 2.56}, "bader_charge_e": -0.04, "bader_charges_e": {"Cl1": -0.71, "Si2": 1.69, "I3": -0.38, "I4": -0.34, "I5": -0.3}, "work_function_eV": {"clean": 4.94, "with_it": 4.58}, "d_band_centre_of_the_bonded_atoms_when_clean_eV": 0.62, "largest_move_of_a_slab_atom_Å": 0.14, "wavenumbers_cm-1": "14 18 25 29 34 55 64 76 98 106 108 169 338 377 528", "poses_and_their_eV_above_it_on_the_structures_mesh": [["I to 1 Si and 1 Ta", 0.0], ["I to 1 Si and 1 Ta", 0.03], ["I to 1 Ta", 0.08], ["I to 1 Si and 1 Ta", 0.11]], "structure_Å": "Cl1 0.00 0.00 5.59; Si2 0.22 -0.43 3.59; I3 2.54 -1.14 3.13; I4 -1.36 -2.12 2.75; I5 -0.20 1.74 2.30; Ta(s) -0.36 1.11 -0.68; Si(s) 0.56 3.65 -0.04"}, "run_times": ["a search for a fragment's poses with the learned potential PET-MAD (92 atoms): 933 s on 16 vCPUs (AMD EPYC).", "relaxations with a learned potential, and not DFT (92 atoms): 22 s on one shared H100.", "rev-vdW-DF2 relaxation of a slab, 6 runs (87 to 92 atoms): 36 to 364 s each on 16 vCPUs (AMD EPYC, Intel Xeon).", "rev-vdW-DF2 single point on a slab, with a search for lower electronic states, 3 runs (87 to 92 atoms): 43 to 578 s each on 16 vCPUs (AMD EPYC).", "r²SCAN+rVV10 single point on a slab, with a search for lower electronic states, 2 runs (87 to 92 atoms): 284 to 309 s each on 16 vCPUs (AMD EPYC).", "optB88-vdW single point on a slab, with a search for lower electronic states, 2 runs (87 to 92 atoms): 102 to 106 s each on 16 vCPUs (AMD EPYC).", "RPBE single point on a slab, with a search for lower electronic states, 2 runs (87 to 92 atoms): 67 to 93 s each on 16 vCPUs (AMD EPYC).", "rev-vdW-DF2 force constants of an adsorbate by finite differences in the DFT code (92 atoms): 970 s on 16 vCPUs (AMD EPYC)."]}